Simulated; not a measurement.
{"formula": "Sr11Zn4In9", "space_group": "Cmmm", "property": "plasma frequency and Fermi velocity", "method": {"name": "r²SCAN", "program": "The DFT code and BoltzTraP2 26.3.1", "known_error": "In our tests on 28 metals, its plasma frequencies missed the measured ones by 13% in the median and were mostly too high, most of all in the magnets Fe and FeSn, at 1.7 and 2.6 times the measured."}, "notes": ["BoltzTraP2 interpolated the bands from 2413 irreducible k-points. The sums over the Fermi surface are at 300 K, without spin–orbit coupling. The plasma frequency is Drude's, unscreened. All electrons are taken to have one mean free path λ, which isn't calculated. Correlations that make electrons heavier are left out."], "values": {"plasma_frequency_eV": 3.32, "rms_fermi_velocity_1e5_m_per_s": 5.25, "resistivity_times_mean_free_path_1e-16_ohm_m2": 25.2, "lowest_plasma_frequency_eV": 1.93, "highest_plasma_frequency_eV": 4.9, "resistivity_times_mean_free_path_along_best_axis_1e-16_ohm_m2": 12.5, "resistivity_times_mean_free_path_along_worst_axis_1e-16_ohm_m2": 63.0}, "structure": {"cell": {"a": 15.689, "b": 23.501, "c": 4.006}, "sites": [["Sr", "2a", 0, 0, 0], ["Sr", "4g", 0.3077, 0, 0], ["Sr", "4i", 0, 0.164, 0], ["Sr", "4i", 0, 0.3759, 0], ["Sr", "8p", 0.2339, 0.1749, 0], ["Zn", "8q", 0.1553, 0.3964, 0.5], ["In", "2c", 0.5, 0, 0.5], ["In", "8q", 0.0989, 0.2715, 0.5], ["In", "8q", 0.1514, 0.0687, 0.5]], "relaxed_in": "r²SCAN", "starting_structure": "a calculated one from the Alexandria database"}, "ground_state": {"method": "r²SCAN", "program": "dft", "energy_above_hull_meV_per_atom": 49, "magnetic_order": "none"}, "notes_on_the_results": {"notes": ["The plasma frequency is 4.90 eV along c, 2.33 along a and 1.93 along b, with a root mean square of 3.32. On their own k-mesh, these sums have 0.47 states per eV and atom at the Fermi level.", "The resistivity times λ is 12.5 × 10⁻¹⁶ Ω m² along c, 43.1 along a and 63.0 along b, with a harmonic mean of 25.2."]}, "run_times": {"this_property": ["r²SCAN single point with band energies, 12 runs (24 atoms, 64 k-points): from 37 s (bands at 28 k-points) to 5.7 min (bands at 320 k-points) on 16 vCPUs (Intel Xeon), summing to 37 min.", "BoltzTraP2, band interpolation and Boltzmann transport, 6 runs (24 atoms, 15 bands): from 3 s (144 irreducible k-points) to 41 s (2,413 irreducible k-points) on 4 vCPUs (AMD EPYC), summing to 65 s.", "Together these used 10 vCPU-hours."]}}